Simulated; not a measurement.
{"formula": "Ti6PtAs2", "space_group": "P-62m", "property": "orbital make-up of the electronic states", "method": {"name": "r²SCAN, with Löwdin's projections of the states", "program": "our DFT code", "known_error": "In our tests on 61 crystals, our DFT code and VASP agreed within 0.05 eV on a centre and 1 point on a share nine times in ten, but another choice of orbitals often changes a share by 10 to 60% of itself, and typically moves a centre by 0.1 eV, or by 0.3 for an early metal's d and 0.7 for a metal's p."}, "notes": ["Our DFT code projects the states on free atoms' orbitals, made orthogonal by Löwdin's method, and our own script averages over energy, so counts and shares are approximate.", "A shell's centre is the mean energy of the middle 80% of its filled states, over all its element's atoms, and its marks are the means around their 10% and 90% points. Its count includes its share of the bonds, so a formally empty shell has one too.", "Energies are from the Fermi level, and states are counted down to −12 eV, or −17 for Ti 3d, As 4s and As 4p. A shell may have gaps between its marks, so its centre is a mean and needn't be a level. Weight in a distant band can pull a mark far out, and the centre too.", "Densities of states are of both spins, and are converged to about 5%, except beside narrow peaks and in dips. Those at the Fermi level are averaged over about 0.1 eV, so beside a steep edge they take in its tail.", "The rest of the states lies in shells that aren't named, such as most elements' outer s, or in no orbital, as between the atoms. Most metals' empty p shells aren't projected on, so their neighbours' counts and shares take in part of that weight.", "These states are calculated without spin–orbit coupling, which would split Pt 5d."], "structure": {"cell": {"a": 7.035, "c": 3.419}, "sites": [["Ti", "3f", 0.4137, 0, 0], ["Ti", "3g", 0.7363, 0, 0.5], ["Pt", "1a", 0, 0, 0], ["As", "2d", "1/3", "2/3", 0.5]], "relaxed_in": "r²SCAN", "starting_structure": "a calculated one from the Alexandria database"}, "values": {"filled_shells": {"Ti 3d": {"electrons_per_atom": 3.0, "centre_eV": -1.61, "lower_mark_eV": -4.8, "upper_mark_eV": -0.3}, "Pt 5d": {"electrons_per_atom": 8.7, "centre_eV": -4.66, "lower_mark_eV": -5.3, "upper_mark_eV": -3.6}, "As 4s": {"electrons_per_atom": 1.6, "centre_eV": -11.94, "lower_mark_eV": -12.6, "upper_mark_eV": -9.7}, "As 4p": {"electrons_per_atom": 3.9, "centre_eV": -4.12, "lower_mark_eV": -5.6, "upper_mark_eV": -2.1}}, "states_at_the_fermi_level_per_eV_per_atom": 0.73, "mean_states_per_eV_per_atom_in_ranges_from_the_fermi_level": {"−1.5 to 0 eV": 1.03, "−0.3 to 0 eV": 0.84, "0 to 0.3 eV": 0.59, "0 to 1.5 eV": 0.88}, "shares_at_the_fermi_level_percent": {"Ti 3d": 89, "Pt 5d": 2, "As 4p": 2, "the rest": 7}, "states_at_the_fermi_level_per_eV_per_atom_of_its_element": {"Ti 3d": 0.97, "Pt 5d": 0.16, "As 4s": 0.005, "As 4p": 0.05}}, "ground_state": {"method": "r²SCAN", "program": "our DFT code", "energy_above_hull_meV_per_atom": 41, "magnetic_order": "none"}, "notes_on_the_results": {"notes": ["Within 1.5 eV of the Fermi level the density of states, per eV and atom and averaged over about 0.1 eV, is highest (1.54) at +1.45 eV. Within 1.5 eV of the Fermi level it is lowest (0.48) at +0.45 eV."]}, "run_times": {"this_property": ["Our DFT code, r²SCAN single point with density of states (9 atoms, 360 k-points, 2,299-point k-mesh for the density of states): 20 s on 16 vCPUs (AMD EPYC)."]}}